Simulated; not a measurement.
{"series": "A molecule breaks one of a surface atom's bonds (the etchant: F₂; the proton's relay: none; the surface: Si(100)-(2×1), with one F on each dimer atom; the site: 1; the atom's end groups: F; the atom's bonds to the solid: 3; the reacting element: C; the kind of bond: one to the solid)", "what_changes": "the bond", "about": "These values are gathered from the members' own records, and the series may have further members that aren't given here. A pair of members is compared in the methods that have both. The methods disagree on it if two put it in opposite orders, each by more than any stated margin, and it's otherwise too close to tell if one is within that margin. Signs are counted likewise. A percentage is null where the mean size is within the margin. Agreement between methods doesn't show that they're right.", "quantities": [{"quantity": "the reaction energy, in eV", "methods_and_checks": ["Plane-wave PAW DFT on slabs in VASP 6.6.1, with no zero-point terms. A learned potential proposed the structures, r²SCAN+rVV10 converged them, and any other method is a single point on those. Where 17 saddles from the same search were set against experiments, mostly for small molecules on silicon and metals, r²SCAN+rVV10's energy from the gas was off by 0.38 eV on average (70% of their mean size), and too low in 16. Against seven measured activation energies of eliminations from silanes, halodisilanes and germanes in the gas, r²SCAN+rVV10 with zero-point terms was off by 0.18 eV on average (8%), and missed our mark on the changes between like reactions (0.28 eV off, or about 100% of their mean size). On those molecules ωB97M-V (7%) and CCSD(T) (5%) met our marks. The highest step of one atom's removal didn't predict the measured activation energies of eight whole etches of Si and SiO₂, and missed our mark. Three of those, all by halogens or their atoms, had a stage for which no path to a stable product was found, and the other five were off by 0.8 eV on average (about 80%). These checks, and any counts of repeated searches, are from calculations in our DFT code, another code. The quickest 26 of 28 steps that were searched afresh in both codes had the same sort of outcome, though in one a search found only a part of the path. Their r²SCAN+rVV10 barriers and other energies differed by a mean 0.018 eV (under 2%), and by at most 0.05 eV but for two reaction energies (0.13 and 0.28 eV), whose searches probably found different products. The other 2 weren't compared. RPBE has no dispersion term, so can put a state that dispersion binds, as it does a large adsorbed molecule, far too high. The methods' agreement is therefore also counted without it."], "members": [{"member": "to *Si (a back bond)", "note": "Its own record lists a doubt. A search for the etchant's first reaction there has a record of its own.", "r²SCAN+rVV10": -5.57, "HSE06-D3(BJ)": -5.33, "rev-vdW-DF2": -5.2, "RPBE": -4.51}, {"member": "to *SiF (a dimer bond)", "note": "Its own record lists a doubt. A search for the etchant's first reaction there has a record of its own.", "r²SCAN+rVV10": -7.18, "HSE06-D3(BJ)": -6.96, "rev-vdW-DF2": -6.72, "RPBE": -6.07}], "agreement": {"margin": 0.03, "all methods but RPBE": {"on_each_member's_sign": {"agree": 2, "disagree": 0}, "on_each_pair's_order": {"agree": 1, "disagree": 0}}, "all methods": {"on_each_member's_sign": {"agree": 2, "disagree": 0}, "on_each_pair's_order": {"agree": 1, "disagree": 0}}, "HSE06-D3(BJ) against r²SCAN+rVV10": {"on_each_member's_sign": {"agree": 2, "disagree": 0}, "on_each_pair's_order": {"agree": 1, "disagree": 0}, "mean_difference": 0.23, "mean_absolute_difference_as_percent_of_the_mean_size": 3.6, "mean_absolute_difference_in_changes_between_members_as_percent_of_their_mean_size": 1.2}, "rev-vdW-DF2 against r²SCAN+rVV10": {"on_each_member's_sign": {"agree": 2, "disagree": 0}, "on_each_pair's_order": {"agree": 1, "disagree": 0}, "mean_difference": 0.415, "mean_absolute_difference_as_percent_of_the_mean_size": 6.5, "mean_absolute_difference_in_changes_between_members_as_percent_of_their_mean_size": 5.6}, "RPBE against r²SCAN+rVV10": {"on_each_member's_sign": {"agree": 2, "disagree": 0}, "on_each_pair's_order": {"agree": 1, "disagree": 0}, "mean_difference": 1.08, "mean_absolute_difference_as_percent_of_the_mean_size": 17.0, "mean_absolute_difference_in_changes_between_members_as_percent_of_their_mean_size": 3.1}}}]}